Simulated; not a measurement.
{"formula": "Tl3SbO7", "space_group": "Cmcm", "property": "orbital make-up of the electronic states", "method": {"name": "r²SCAN, with Löwdin's projections of the states", "program": "our DFT code", "known_error": "In our tests on 61 crystals, our DFT code and VASP agreed within 0.05 eV on a centre and 1 point on a share nine times in ten, but another choice of orbitals often changes a share by 10 to 60% of itself, and typically moves a centre by 0.1 eV, or by 0.3 for an early metal's d and 0.7 for a metal's p."}, "notes": ["Our DFT code projects the states on free atoms' orbitals, made orthogonal by Löwdin's method, and our own script averages over energy, so counts and shares are approximate.", "A shell's centre is the mean energy of the middle 80% of its filled states, over all its element's atoms, and its marks are the means around their 10% and 90% points. Its count includes its share of the bonds, so a formally empty shell has one too.", "What a shell has below the lowest energy that is counted, as in the 2s bands of N, O and F, is left out, so its count can be short.", "Energies are from the Fermi level, and states are counted down to −12 eV, or −17 for Tl 6s and Sb 5s. A shell may have gaps between its marks, so its centre is a mean and needn't be a level. Weight in a distant band can pull a mark far out, and the centre too.", "Densities of states are of both spins, and are converged to about 5%, except beside narrow peaks and in dips. Those at the Fermi level are averaged over about 0.1 eV, so beside a steep edge they take in its tail.", "The rest of the states lies in shells that aren't named, such as most elements' outer s, or in no orbital, as between the atoms.", "These states are calculated without spin–orbit coupling, which would split Sb 5p and Tl 6p."], "caution": "The crystal's structure or ground state is in some doubt; see the notes after the results.", "values": {"filled_shells": {"Tl 6s": {"electrons_per_atom": 0.8, "centre_eV": -5.29, "lower_mark_eV": -6.2, "upper_mark_eV": -3.6}, "Tl 6p": {"electrons_per_atom": 0.7, "centre_eV": -2.99, "lower_mark_eV": -5.3, "upper_mark_eV": -1.5}, "Sb 5s": {"electrons_per_atom": 0.7, "centre_eV": -7.97, "lower_mark_eV": -9.9, "upper_mark_eV": -4.6}, "Sb 5p": {"electrons_per_atom": 1.1, "centre_eV": -4.51, "lower_mark_eV": -7.4, "upper_mark_eV": -2.5}, "O 2p": {"electrons_per_atom": 4.9, "centre_eV": -2.36, "lower_mark_eV": -6.1, "upper_mark_eV": -0.5}}, "states_at_the_fermi_level_per_eV_per_atom": 0.029, "mean_states_per_eV_per_atom_in_ranges_from_the_fermi_level": {"−1.5 to 0 eV": 0.83, "−0.3 to 0 eV": 0.31, "0 to 0.3 eV": 0.008, "0 to 1.5 eV": 0.017}, "shares_at_the_fermi_level_percent": {"O 2p": 91, "Tl 6s": 2, "the rest": 6}, "states_at_the_fermi_level_per_eV_per_atom_of_its_element": {"Tl 6s": 0.002, "Tl 6p": 0.0, "Sb 5s": 0.001, "Sb 5p": 0.0, "O 2p": 0.041}}, "structure": {"cell": {"a": 7.396, "b": 10.563, "c": 7.477}, "sites": [["Tl", "4a", 0, 0, 0], ["Tl", "8g", 0.2393, 0.2635, 0.25], ["Sb", "4b", 0, 0.5, 0], ["O", "4c", 0, 0.1398, 0.25], ["O", "4c", 0, 0.4477, 0.25], ["O", "4c", 0, 0.874, 0.25], ["O", "16h", 0.1965, 0.3737, 0.523]], "relaxed_in": "r²SCAN", "starting_structure": "a calculated one from the Alexandria database"}, "ground_state": {"method": "r²SCAN", "program": "our DFT code", "energy_above_hull_meV_per_atom": 5, "magnetic_order": "none"}, "notes_on_the_results": {"notes": ["Within 1.5 eV of the Fermi level the density of states, per eV and atom and averaged over about 0.1 eV, is highest (1.35) at −0.60 eV. It stays above half of that from −1.18 to −0.33 eV. Within 1.5 eV of the Fermi level it is lowest (0.006) at +0.20 eV.", "The remaining notes are on the crystal's structure and ground state.", "The ground state's bands, in r²SCAN, touch or overlap only slightly, and that functional can close a real gap."]}, "run_times": {"this_property": ["Our DFT code, r²SCAN single point with density of states (22 atoms, 180 k-points, 1,089-point k-mesh for the density of states): 57 s on 16 vCPUs (Intel Xeon)."]}}